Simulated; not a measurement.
{"fragment": "Al(CH3)2", "formula": "AlC2H6", "face": "NiAl(110)", "about": "Part of a network of reactions for the thermal atomic layer deposition of NiAl on itself. The slab was cut from the crystal at rev-vdW-DF2's lattice (a = 2.881 Å), and is 6.2 Å thick, with its lowest 50% of atoms held and Al and Ni outermost. In rev-vdW-DF2 it had the lowest surface energy of 8 endings of 5 low-index faces that aren't polar, each in its smallest cell, at chemical potentials midway between those of the film's equilibria with its two neighbouring solids. In rev-vdW-DF2's tests of this slab with Cl, CO and an adatom, a finer k-mesh than the energies' moved an energy of adsorption by up to 0.02 eV (1.2%), a wider cell (where the site was the same) by 0.01 eV (1.1%), and more held layers by 0.04 eV (2.9%), where the percentages are of those energies' mean size.", "method": "Plane-wave PAW DFT. rev-vdW-DF2 made the structures and vibrations, from starts that learned potentials proposed, and r²SCAN+rVV10, optB88-vdW and RPBE are single points on those structures. optB88-vdW is close kin to rev-vdW-DF2, so their agreement shows little, and RPBE has no dispersion, so it binds large fragments too weakly. A star marks what is adsorbed. Each fragment is alone in its cell on a clean face, where a film that grows is crowded and rough. Energies are electronic, with no zero-point energy unless they say so. The slab is Al32Ni32, with its lowest 32 atoms held, in a cell of 0.94 nm² by 22.5 Å, with a dipole correction. Its k-mesh is 2×2 shifted for structures and 3×3 for energies, which are extrapolated from a Gaussian smearing of 0.2 eV. Each energy had a search for lower electronic states. rev-vdW-DF2's also tested for a magnet, and the other methods have spin only where it found one. Free molecules and solids were relaxed in rev-vdW-DF2 too, in cells and meshes of their own, and each method has one cutoff for them and the slab. Atoms count as bonded within 1.22 times the sum of their covalent radii plus 0.1 Å, and hollows of different stacking aren't told apart. Wavenumbers are with the slab held still, so by the reduced mass the stretch of a bond to one of its atoms is too low, by up to about half where that atom is much the lighter.", "search": "The learned potential PET-MAD relaxed 112 starts, which were made by docking it at random sites. It then tried 64 changes to the lowest. Another learned potential relaxed 144 more starts. DFT relaxed 5 of the proposed structures.", "known_errors": ["Against 9 binding energies of H, O and small molecules on Ru, Rh and Ir, derived from measurements, the mean absolute error was 0.33 eV (29% of the mean size) in rev-vdW-DF2, 0.49 (43%) in r²SCAN+rVV10, 0.33 (29%) in optB88-vdW and 0.29 (25%) in RPBE. In rev-vdW-DF2, all of them were too strong. RPBE's error is mostly that of NH₃ and two alkanes, which it binds too weakly or not at all. In rev-vdW-DF2, 7 differences between them of over 0.2 eV (0.61 on average) were 25% off, and 100% had the right sign. So rev-vdW-DF2 missed our pass mark (0.2 eV and 25%, with differences under 50% off and 85% right in sign). Trends between faces are barely tested. No measured case had a halogen, a precursor or a large ligand, or was on Mo or a compound.", "In all 26 whole reactions that were checked against tabulated enthalpies (of metal halides, carbonyls and RuO₄), all four methods put the way from the gaseous precursor to the film too far uphill, by a mean 1.6 to 1.9 eV a molecule (47% to 57% of the mean size). Their spread doesn't show this error, and how it's shared among the steps is unknown.", "A random 75 early fragments were searched again, about three times as hard and from another seed. In rev-vdW-DF2 that found a state over 0.1 eV lower (3% of a mean formation energy) in 6 of them, by at most 0.8 eV. The larger ones among them had had about 50 to 65 starts on PET-MAD, where later ones have 112."], "first_starts_that_became_something_else_on_PET-MAD": {"Al(CH3)* + CH3*": 1}, "formation_energy_eV": {"reaction": "Al(solid) + 2 CH4(g) → Al(CH3)2* + H2(g)", "rev-vdW-DF2": 0.21, "r²SCAN+rVV10": 0.18, "optB88-vdW": 0.07, "RPBE": 0.82, "range": "0.75 eV, 234% of their mean size (0.14 eV without RPBE)", "signs": "agree"}, "in_rev-vdW-DF2": {"bonded": "Al to 2 Al and 2 Ni", "bonds_to_the_slab_Å": {"Al1–Ni(s)": [2.54, 2.54], "Al1–Al(s)": [2.91, 2.91]}, "own_bonds_Å": {"Al1–C2": 1.99, "C2–H3": 1.1, "C2–H4": 1.1, "C2–H5": 1.1, "Al1–C6": 1.99, "C6–H7": 1.1, "C6–H8": 1.1, "C6–H9": 1.1}, "bader_charge_e": 0.48, "bader_charges_e": {"Al1": 1.94, "C2": -0.72, "H3": 0.0, "H4": 0.0, "H5": -0.02, "C6": -0.72, "H7": 0.0, "H8": 0.0, "H9": -0.02}, "work_function_eV": {"clean": 4.89, "with_it": 4.75}, "d_band_centre_of_the_bonded_atoms_when_clean_eV": -1.53, "largest_move_of_a_slab_atom_Å": 0.08, "wavenumbers_cm-1": "48 52 60 83 88 138 145 148 219 549 556 568 607 631 715 1163 1173 1378 1381 1387 1395 2906 2908 2980 2982 2988 2989", "structure_Å": "Al1 0.00 0.00 1.99; C2 1.33 -0.95 3.13; H3 0.78 -1.64 3.78; H4 1.81 -0.19 3.78; H5 2.14 -1.52 2.65; C6 -1.33 0.94 3.13; H7 -0.78 1.64 3.79; H8 -1.81 0.19 3.78; H9 -2.14 1.52 2.65; Al(s) -1.71 1.21 -0.03; Al(s) 1.71 -1.20 -0.03; Ni(s) 0.80 1.13 -0.14; Ni(s) -0.79 -1.12 -0.14"}, "run_times": ["a search for a fragment's poses with the learned potential PET-MAD (73 atoms): 445 s on 16 vCPUs (AMD EPYC).", "relaxations with a learned potential, and not DFT (73 atoms): 25 s on one shared H100.", "rev-vdW-DF2 relaxation of a slab, 6 runs (64 to 73 atoms): 23 to 206 s each on 16 vCPUs (AMD EPYC).", "rev-vdW-DF2 single point on a slab, with a search for lower electronic states, 3 runs (64 to 73 atoms): 11 to 235 s each on 16 vCPUs (AMD EPYC).", "r²SCAN+rVV10 single point on a slab, with a search for lower electronic states, 2 runs (64 to 73 atoms): 71 to 133 s each on 16 vCPUs (AMD EPYC).", "optB88-vdW single point on a slab, with a search for lower electronic states, 2 runs (64 to 73 atoms): 18 to 45 s each on 16 vCPUs (AMD EPYC).", "RPBE single point on a slab, with a search for lower electronic states, 2 runs (64 to 73 atoms): 17 to 37 s each on 16 vCPUs (AMD EPYC).", "rev-vdW-DF2 force constants of an adsorbate by finite differences in the DFT code, 2 runs (73 atoms): 308 to 384 s each on 16 vCPUs (AMD EPYC)."]}